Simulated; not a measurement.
{"formula": "TlInS2", "space_group": "P6_3/mmc", "property": "phonon spectrum", "method": {"name": "harmonic phonons by finite displacements in r²SCAN", "program": "The DFT code for the forces and phonopy 4.13 for the interpolation, with our own scripts for the force constants and sums", "known_error": "In our tests of r²SCAN on insulators without moments, the highest optical frequency at Γ, without any longitudinal shift, was typically 1.3% from the measured one (91 crystals) and the entropy at 298 K 1.2% (62), with nine in ten within about 6 and 4%, but one soft polar mode was 30% too low."}, "notes": ["The force constants are from frozen waves at 4 distinct wavevectors, on a superlattice that is at least 7 Å across.", "The LO–TO splitting is from Born charges and ε∞ found by perturbation theory with r²SCAN.", "On a superlattice under 10 Å across the displacements may be off by 5% or more, since it has few of the long waves on which they rest.", "The sums over the modes are given whether or not the crystal survives to each temperature, and leave out anharmonicity and thermal expansion.", "An instability between the calculated wavevectors could be missed, as could a weak one to a uniform strain.", "The Debye temperature is that of a Debye spectrum with the same mean frequency, and can lie far from the usual one, which rests on the sound waves.", "The dispersion's lines are in the reciprocal axes of the conventional cell, and run from Γ up to the wave that doubles the primitive cell. A point with * is interpolated, which is least sure for the lowest branches, and can make a real mode imaginary. At ζ = 0 the longitudinal modes have their shift for that direction. On a superlattice under 10 Å across, a low mode with * can be off by half or more, as one was in our test of HfVGe.", "The vibrations are calculated without spin–orbit coupling, which can shift them with such heavy atoms.", "The remaining notes are on the crystal's structure and ground state.", "The measured crystal that matches it was made under high pressure, and may be only metastable at normal pressure.", "With spin–orbit coupling a gap in r²SCAN is usually too narrow, so it needn't be nearer the real one than the gap without."], "caution": "The crystal's structure or ground state is in some doubt; see the notes after the results.", "values": {"has_imaginary_modes": false, "highest_frequency_cm-1": 289, "optical_frequencies_at_gamma_cm-1": [33, 33, 40, 40, 49, 49, 55, 71, 78, 161, 161, 172, 172, 174, 174, 181, 181, 211, 280, 281, 289], "frequencies_at_zone_boundary_cm-1": {"A": [20, 20, 20, 20, 40, 40, 46, 46, 46, 46, 98, 98, 165, 165, 165, 165, 179, 179, 179, 179, 280, 280, 288, 288], "M": [26, 32, 39, 39, 52, 56, 75, 78, 83, 83, 147, 148, 150, 157, 170, 194, 210, 212, 223, 232, 266, 266, 267, 275], "L": [29, 29, 39, 39, 54, 54, 77, 77, 83, 83, 148, 148, 158, 158, 176, 176, 218, 218, 223, 223, 264, 264, 273, 273]}, "dispersion_cm-1": {"(ζ, 0, 0)": {"ζ = 0": [0, 0, 0, 33, 33, 40, 40, 49, 52, 55, 71, 78, 161, 161, 172, 172, 174, 181, 181, 211, 274, 280, 281, 289], "ζ = 1/8*": [15, 21, 31, 34, 36, 50, 51, 55, 60, 61, 71, 73, 159, 168, 180, 180, 183, 191, 202, 210, 264, 272, 279, 281], "ζ = 1/4*": [20, 27, 33, 36, 44, 48, 62, 67, 67, 73, 108, 110, 155, 166, 193, 194, 201, 201, 206, 237, 238, 258, 276, 280], "ζ = 3/8*": [31, 33, 37, 38, 41, 52, 76, 77, 78, 79, 138, 138, 150, 168, 173, 191, 207, 210, 218, 235, 256, 260, 271, 277], "ζ = 1/2": [26, 32, 39, 39, 52, 56, 75, 78, 83, 83, 147, 148, 150, 157, 170, 194, 210, 212, 223, 232, 266, 266, 267, 275]}, "(ζ, ζ, 0)": {"ζ = 0": [0, 0, 0, 33, 33, 40, 40, 49, 52, 55, 71, 78, 161, 161, 172, 172, 174, 181, 181, 211, 274, 280, 281, 289], "ζ = 1/6*": [16, 27, 39, 40, 40, 48, 67, 72, 79, 82, 112, 116, 166, 179, 183, 186, 192, 200, 232, 233, 245, 251, 274, 274], "ζ = 1/4*": [28, 29, 36, 43, 49, 51, 66, 69, 105, 106, 133, 136, 157, 184, 190, 197, 200, 206, 232, 243, 250, 256, 262, 266], "ζ = 1/3*": [26, 26, 46, 46, 50, 51, 51, 63, 128, 128, 128, 128, 179, 179, 190, 190, 206, 217, 244, 248, 248, 249, 256, 256], "ζ = 1/2": [26, 32, 39, 39, 52, 56, 75, 78, 83, 83, 147, 148, 150, 157, 170, 194, 210, 212, 223, 232, 266, 266, 267, 275]}, "(0, 0, ζ)": {"ζ = 0": [0, 0, 0, 33, 33, 40, 40, 49, 49, 71, 78, 106, 161, 161, 172, 172, 174, 174, 181, 181, 280, 281, 287, 289], "ζ = 1/8*": [5, 5, 10, 31, 31, 41, 41, 49, 49, 66, 82, 105, 161, 161, 171, 171, 175, 175, 181, 181, 280, 281, 287, 289], "ζ = 1/4*": [10, 10, 20, 28, 28, 43, 43, 48, 48, 58, 88, 104, 162, 162, 169, 169, 177, 177, 181, 181, 280, 281, 287, 289], "ζ = 3/8*": [15, 15, 24, 24, 30, 45, 45, 47, 47, 49, 94, 101, 163, 163, 167, 167, 178, 178, 180, 180, 280, 280, 288, 289], "ζ = 1/2": [20, 20, 20, 20, 40, 40, 46, 46, 46, 46, 98, 98, 165, 165, 165, 165, 179, 179, 179, 179, 280, 280, 288, 288]}}, "density_of_states": {"bin_width_cm-1": 20, "percent_of_modes": [1, 14, 12, 11, 4, 3, 4, 4, 8, 10, 7, 6, 7, 10, 1]}, "mean_frequency_cm-1": 141, "mean_frequency_by_element_cm-1": {"Tl": 42, "In": 114, "S": 205}, "debye_temperature_of_the_mean_frequency_K": 271, "widest_gap_cm-1": 0, "zero_point_energy_meV_per_atom": 26.3, "vibrational_free_energy_meV_per_atom": {"50 K": 25, "100 K": 17, "200 K": -9, "298 K": -47, "600 K": -206, "1000 K": -476}, "vibrational_entropy_J_per_K_mol_atoms": {"50 K": 8.6, "100 K": 18.2, "200 K": 32.2, "298 K": 41.4, "600 K": 58.4, "1000 K": 71.0}, "isochoric_heat_capacity_J_per_K_mol_atoms": {"50 K": 10.5, "100 K": 17.3, "200 K": 22.4, "298 K": 23.7, "600 K": 24.6, "1000 K": 24.8}, "isochoric_specific_heat_at_298_K_J_per_g_K": 0.247, "mean_on_site_force_constant_N_per_m": {"Tl": 25, "In": 111, "S": 85}, "rms_displacement_along_one_axis_at_298_K_Å": {"Tl": 0.167, "In": 0.116, "S": 0.12}, "rms_displacement_along_one_axis_at_0_K_Å": {"Tl": 0.047, "In": 0.042, "S": 0.056}, "rms_displacement_by_axis_at_298_K_Å": {"Tl": {"c": 0.196, "perpendicular to c": 0.152}, "In": {"c": 0.147, "perpendicular to c": 0.096}, "S": {"c": 0.133, "perpendicular to c": 0.112}}}, "structure": {"cell": {"a": 3.862, "c": 14.964}, "sites": [["Tl", "2c", "1/3", "2/3", 0.25], ["In", "2a", 0, 0, 0], ["S", "4f", "1/3", "2/3", 0.5961]], "relaxed_in": "r²SCAN", "starting_structure": "a measured one from the Crystallography Open Database"}, "ground_state": {"method": "r²SCAN", "program": "dft", "energy_above_hull_meV_per_atom": 0, "magnetic_order": "none"}, "notes_on_the_results": {"notes": ["The optical frequencies at Γ are without the shift of the longitudinal modes, which takes none above the highest.", "The zone's boundary is listed only where a wave doubles the cell. The softest mode there has 60% of its kinetic energy on Tl, 26% on In and 14% on S, and moves the atoms mostly perpendicular to c. Tl moves furthest.", "The spectrum has no gap wider than 6 cm⁻¹.", "The remaining notes are on the crystal's structure and ground state.", "Without spin–orbit coupling, a narrow gap in r²SCAN of a compound of Sb, Te, Hg or Tl can be too wide as well as too narrow."]}, "run_times": {"this_property": ["r²SCAN single point (8 atoms, 432 k-points): 13 s on 4 vCPUs (AMD EPYC).", "r²SCAN single point, 17 runs: from 11 s (8 atoms, 432 k-points) to 34 s (16 atoms, 216 k-points) on 16 vCPUs (AMD EPYC), summing to 6.4 min.", "r²SCAN DFPT permittivity and Born charges with their ground state (8 atoms, 98 k-points, 432-point k-mesh for the density and further k-points of its own for the field's response): 45 s on 4 vCPUs (AMD EPYC 9R45).", "phonopy, phonon spectrum and thermal properties from given force constants (8 atoms): 2 s on 4 vCPUs (AMD EPYC).", "phonopy, phonon density of states from given force constants (8 atoms): 2 s on 4 vCPUs (AMD EPYC).", "phonopy, phonon dispersion from given force constants (8 atoms): 1 s on 4 vCPUs (AMD EPYC).", "Together these used 1.8 vCPU-hours."]}}